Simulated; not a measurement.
{"material": "amorphous SiO₂/largely crystalline HfO₂ with an oxide layer of 75% Sm and 25% Al", "family": "dipole layers between amorphous silica and largely crystalline hafnia", "design": {"dopant": "Sm", "codopant": "Al", "share": 25}, "added_cations_1e14_per_cm2": {"Al": 1.81, "Sm": 5.44}, "method": "Learned potentials made this structure. NEP89 quenched the two films, and PET-MAD relaxed them, and then, with every mass set to 25 u, melted the middle of the stack at 5000 K, held it at 3200 K for 4.5 ps, cooled it to 1400 K in 9 ps and then to 100 K, and relaxed it. r²SCAN in our DFT code at 500 eV (PAW, Γ point, dipole correction) then relaxed it for up to 12 steps, towards 0.12 eV/Å. Atoms tagged 0 stayed where the potentials put them, and those tagged 2 moved as one body. The undoped stacks' and crystalline oxides' values were calculated beforehand in our DFT code, with the same PAW files. A threshold shift is the vacuum step of a blank, which is the same stack with a layer of HfO₂, less this stack's. The learned potential is poor for open 4f shells, so it melted Y in place of Sm, and only the DFT relaxation tells the two apart. There Sm is trivalent, with its 4f electrons held in the core, so their levels are left out of the gap.", "check_against_measurements": "This method missed its check: for six elements, differences between mean shifts were 0.32 V off, where 0.25 was allowed and predicting no change gives 0.44. That supports a large change's direction, and not its size. The other quantities are unchecked. Measured with Al alone, in other stacks: +40 mV for each 10¹⁴/cm² (Suarez-Segovia et al., IEEE Electron Device Letters), and +0.12 V for 0.56 nm of its oxide (Zheng et al., IEEE Transactions on Electron Devices, 2022). No measured shift was compared for Sm.", "limits": "There is no silicon channel, gate metal or fixed charge, and the layer was put at the interface by hand. The potentials have no explicit long-range electrostatics. PET-MAD's energies favour large dipoles more than r²SCAN's do, so it probably exaggerates differences between layers. The slab's free faces can set its gap. The melt's height is fixed by an assumed volume for each oxide, which the added thickness mostly repeats.", "note": "This is one small glass. Its step scatters from glass to glass by 0.6 to 1.2 V, depending on the layer, so only the mean of many is a prediction. A state's shares are as our DFT code divides it among the atoms, and another division would give other shares.", "caution": "Some of these results are doubtful; see the notes after them.", "zero_of_the_shifts": "The blank only adds HfO₂ to HfO₂, which should shift nothing, yet its vacuum step lies 0.26 ± 0.05 V from that of the stack with no layer, for an unknown cause. So the zero of these shifts is unsure by about that much, and those from the blank were mostly more negative than the measured ones.", "threshold_shift_of_all_cells_V": {"mean": -0.41, "standard_error": 0.08, "cells": 128, "mean_from_the_stack_with_no_layer": -0.145}, "r2SCAN": {"vacuum_step_hafnia_less_silica_eV": -0.28, "slab_gap_eV": 4.097, "highest_filled_state_shares": {"Si": 0.03, "O": 0.95, "Hf": 0.0, "Sm": 0.01, "Al": 0.01}, "lowest_empty_state_shares": {"Si": 0.33, "O": 0.62, "Hf": 0.0, "Sm": 0.05, "Al": 0.0}, "threshold_shift_V": -0.342, "largest_force_left_eV_per_angstrom": 0.312, "dopants": {"Al": {"effective_coordination_number": 4.19, "oxygen_bond_angstrom": 1.79, "share_of_its_oxygens_on_Si": 0.75, "share_of_its_oxygens_on_Hf": 0.0}, "Sm": {"effective_coordination_number": 5.06, "oxygen_bond_angstrom": 2.339, "share_of_its_oxygens_on_Si": 0.76, "share_of_its_oxygens_on_Hf": 0.34}}, "Si_O_Si_bridges": 38, "oxygens_on_one_Si": 20, "O_O_bonds": 0}, "structure_from_the_learned_potentials": {"cell_angstrom": [10.5, 10.5, 30.0], "elements": "Si O O Si Si O O O O Si O O O Si O Si O Si O O O O Si O Si Si Si Si O O Si O O O Si Si Si Si O O O O Si O O O Si O O O O O O O O Si O O O O O O O O O Si O Si O Si O Si O O O Hf O O Hf O Hf Hf Hf O O Hf Hf O Hf O O O Hf O Hf O O O O O Hf Hf O O Hf O Hf O O O O O O Hf Hf O O Hf O O O O O Hf O Hf O O O Hf O Hf O O O Hf Hf O O Hf O O O O O O O O O Sm O Al O O Sm O Sm Sm O Al O O Sm Sm", "tags": "01111010111010101101110001110011001101001000010100111111110111100010000121221121212121122221121111212221221111211112212212112222221221121211212111111111111111111111", "positions_angstrom": [[6.169, 8.598, 8.88], [1.045, 10.175, 11.374], [9.832, 3.179, 10.092], [9.95, 9.937, 11.302], [7.867, 3.465, 13.553], [3.147, 6.063, 7.12], [2.806, 5.085, 11.11], [7.966, 6.501, 6.377], [5.354, 8.042, 10.215], [2.47, 8.153, 13.188], [7.495, 2.021, 14.237], [3.481, 0.656, 8.54], [6.518, 3.446, 12.53], [1.668, 5.991, 7.81], [5.994, 7.752, 12.792], [1.436, 3.488, 6.511], [10.447, 8.631, 16.078], [9.974, 10.188, 15.912], [7.749, 8.847, 9.071], [9.567, 5.337, 16.973], [4.874, 0.769, 10.602], [0.445, 6.184, 14.987], [9.06, 3.06, 6.857], [9.16, 4.525, 7.501], [2.323, 1.757, 8.728], [10.348, 3.836, 11.498], [5.165, 4.407, 12.611], [1.67, 6.188, 10.847], [2.502, 4.258, 5.498], [5.231, 5.897, 5.72], [8.63, 7.714, 9.848], [9.214, 3.562, 12.601], [0.892, 1.212, 9.249], [1.892, 6.64, 9.29], [6.083, 7.046, 11.395], [4.142, 0.182, 16.135], [6.396, 6.218, 6.864], [10.393, 7.676, 14.746], [6.425, 4.864, 7.801], [9.197, 1.808, 7.89], [7.849, 4.653, 14.579], [5.918, 7.503, 7.72], [6.14, 3.351, 7.224], [2.119, 2.193, 7.175], [5.834, 2.175, 8.294], [2.911, 2.822, 9.779], [3.899, 4.96, 6.148], [8.809, 7.692, 14.325], [10.445, 3.09, 5.916], [4.702, 3.563, 6.475], [2.167, 7.533, 11.625], [0.547, 3.556, 15.648], [0.256, 5.437, 11.219], [1.288, 3.112, 11.863], [5.411, 5.563, 11.485], [2.743, 3.489, 11.25], [4.082, 3.176, 12.123], [9.232, 0.569, 10.304], [7.493, 2.953, 6.342], [4.726, 4.766, 14.075], [7.616, 6.903, 10.831], [9.842, 8.44, 10.592], [9.235, 1.169, 20.461], [9.209, 6.753, 8.708], [0.376, 6.528, 6.89], [5.028, 0.92, 8.958], [8.984, 9.906, 12.582], [9.854, 1.72, 9.373], [5.696, 10.062, 8.458], [9.309, 6.097, 7.26], [1.32, 4.409, 7.871], [0.492, 5.052, 16.174], [7.474, 10.263, 22.684], [3.95, 6.137, 18.65], [2.221, 2.528, 24.45], [5.725, 3.899, 22.974], [2.309, 6.351, 20.606], [7.521, 6.244, 18.576], [3.976, 6.483, 24.077], [2.236, 8.924, 20.781], [2.224, 3.898, 22.977], [5.679, 10.211, 19.237], [9.224, 9.149, 22.977], [7.413, 0.973, 18.628], [5.727, 5.337, 24.501], [7.507, 2.348, 20.272], [0.478, 7.542, 20.386], [7.473, 7.737, 22.493], [0.476, 6.484, 24.077], [0.471, 7.736, 22.493], [9.224, 7.779, 24.45], [5.699, 8.884, 20.848], [2.313, 9.939, 18.918], [5.726, 0.088, 24.5], [2.264, 5.014, 19.009], [4.77, 1.387, 15.179], [3.998, 9.332, 15.339], [7.522, 3.695, 18.78], [2.221, 7.778, 24.452], [0.426, 8.965, 18.895], [2.223, 9.148, 22.978], [7.476, 6.484, 24.076], [3.969, 7.736, 22.494], [7.464, 8.99, 18.928], [0.474, 1.235, 24.075], [0.474, 10.262, 22.687], [0.392, 2.459, 20.371], [5.777, 4.961, 16.883], [5.866, 1.199, 20.614], [5.751, 6.368, 20.44], [0.47, 2.486, 22.491], [0.515, 6.108, 18.981], [0.435, 3.574, 18.688], [9.219, 5.045, 19.006], [7.456, 7.506, 20.33], [9.224, 0.087, 24.5], [3.968, 2.486, 22.491], [5.742, 4.946, 18.869], [0.476, 5.013, 22.687], [2.225, 0.086, 24.501], [2.223, 3.468, 20.768], [5.722, 2.529, 24.446], [9.158, 6.409, 20.559], [4.015, 7.471, 20.323], [2.227, 5.336, 24.502], [3.975, 1.235, 24.075], [9.222, 2.529, 24.446], [3.975, 5.012, 22.687], [5.722, 7.778, 24.448], [9.225, 3.9, 22.975], [5.401, 0.113, 17.225], [7.475, 1.235, 24.073], [3.974, 10.262, 22.687], [9.236, 3.706, 20.776], [1.984, 5.277, 16.927], [5.724, 9.15, 22.976], [4.134, 2.442, 20.41], [7.47, 2.488, 22.49], [3.985, 3.61, 18.804], [9.148, 10.147, 19.166], [9.226, 5.338, 24.5], [9.233, 8.904, 20.854], [7.475, 5.015, 22.685], [4.046, 8.808, 18.792], [3.409, 9.436, 12.757], [6.314, 9.879, 13.94], [0.508, 0.648, 15.215], [8.428, 10.133, 15.374], [0.956, 8.345, 13.712], [5.558, 1.256, 13.119], [5.79, 7.308, 15.479], [7.993, 9.258, 13.843], [9.714, 0.458, 17.352], [3.737, 0.681, 19.63], [1.022, 1.913, 16.872], [2.784, 0.455, 17.04], [4.112, 5.907, 15.791], [2.988, 9.679, 10.738], [1.122, 1.053, 19.195], [5.097, 8.405, 14.247], [3.459, 7.232, 14.033], [5.777, 3.696, 20.77], [7.07, 1.148, 16.258], [7.499, 6.118, 16.05]]}, "structure_after_r2SCAN": {"cell_angstrom": [10.5, 10.5, 30.0], "elements": "Si O O Si Si O O O O Si O O O Si O Si O Si O O O O Si O Si Si Si Si O O Si O O O Si Si Si Si O O O O Si O O O Si O O O O O O O O Si O O O O O O O O O Si O Si O Si O Si O O O Hf O O Hf O Hf Hf Hf O O Hf Hf O Hf O O O Hf O Hf O O O O O Hf Hf O O Hf O Hf O O O O O O Hf Hf O O Hf O O O O O Hf O Hf O O O Hf O Hf O O O Hf Hf O O Hf O O O O O O O O O Sm O Al O O Sm O Sm Sm O Al O O Sm Sm", "tags": "01111010111010101101110001110011001101001000010100111111110111100010000121221121212121122221121111212221221111211112212212112222221221121211212111111111111111111111", "positions_angstrom": [[6.169, 8.598, 8.88], [1.201, 10.097, 11.159], [9.864, 3.184, 10.092], [10.107, 9.944, 11.265], [8.03, 3.32, 13.463], [3.147, 6.063, 7.12], [2.912, 5.057, 11.022], [7.966, 6.501, 6.377], [5.345, 8.007, 10.179], [2.781, 8.258, 13.21], [7.796, 1.767, 13.828], [3.481, 0.656, 8.54], [6.664, 3.49, 12.517], [1.668, 5.991, 7.81], [5.917, 7.646, 12.717], [1.436, 3.488, 6.511], [10.942, 9.049, 16.096], [10.477, 10.612, 15.917], [7.749, 8.847, 9.071], [10.093, 5.493, 16.964], [4.963, 0.774, 10.577], [0.922, 6.554, 15.097], [9.06, 3.06, 6.857], [9.16, 4.525, 7.501], [2.323, 1.757, 8.728], [10.459, 3.873, 11.454], [5.274, 4.376, 12.542], [1.796, 6.191, 10.868], [2.502, 4.258, 5.498], [5.231, 5.897, 5.72], [8.638, 7.721, 9.849], [9.334, 3.744, 12.584], [0.892, 1.212, 9.249], [1.892, 6.64, 9.29], [6.087, 6.979, 11.335], [4.746, 0.44, 16.101], [6.396, 6.218, 6.864], [10.819, 8.02, 14.838], [6.425, 4.864, 7.801], [9.197, 1.808, 7.89], [8.01, 4.088, 14.881], [5.918, 7.503, 7.72], [6.14, 3.351, 7.224], [2.119, 2.193, 7.175], [5.834, 2.175, 8.294], [2.973, 2.808, 9.748], [3.899, 4.96, 6.148], [9.211, 7.972, 14.513], [10.445, 3.09, 5.916], [4.702, 3.563, 6.475], [2.382, 7.462, 11.706], [1.056, 3.891, 15.431], [0.37, 5.463, 11.207], [1.374, 3.118, 11.824], [5.48, 5.471, 11.345], [2.84, 3.472, 11.224], [4.182, 3.16, 12.084], [9.27, 0.551, 10.309], [7.493, 2.953, 6.342], [4.888, 4.826, 13.99], [7.624, 6.876, 10.791], [9.826, 8.438, 10.624], [9.872, 1.473, 20.392], [9.209, 6.753, 8.708], [0.376, 6.528, 6.89], [5.028, 0.92, 8.958], [9.414, 10.049, 12.689], [9.854, 1.72, 9.373], [5.696, 10.062, 8.458], [9.309, 6.097, 7.26], [1.32, 4.409, 7.871], [1.002, 5.305, 16.139], [8.103, 10.598, 22.628], [4.529, 6.392, 18.608], [2.85, 2.863, 24.393], [6.354, 4.234, 22.918], [2.902, 6.674, 20.572], [8.066, 6.489, 18.528], [4.605, 6.818, 24.021], [2.874, 9.238, 20.726], [2.853, 4.233, 22.92], [6.314, 10.525, 19.159], [9.853, 9.484, 22.92], [8.033, 1.259, 18.603], [6.356, 5.673, 24.444], [8.134, 2.63, 20.229], [1.077, 7.873, 20.332], [8.102, 8.072, 22.436], [1.105, 6.82, 24.021], [1.1, 8.072, 22.436], [9.853, 8.114, 24.394], [6.323, 9.203, 20.783], [2.94, 10.242, 18.862], [6.355, 0.423, 24.443], [2.831, 5.29, 19.047], [5.255, 1.693, 15.142], [4.592, 9.635, 15.233], [8.134, 3.951, 18.719], [2.85, 8.113, 24.396], [1.048, 9.292, 18.856], [2.852, 9.484, 22.922], [8.105, 6.819, 24.02], [4.598, 8.072, 22.437], [8.084, 9.258, 18.852], [1.104, 1.57, 24.018], [1.103, 10.597, 22.63], [1.009, 2.749, 20.337], [6.308, 4.985, 16.896], [6.49, 1.506, 20.571], [6.338, 6.678, 20.413], [1.1, 2.821, 22.434], [1.098, 6.422, 18.941], [1.003, 3.873, 18.682], [9.808, 5.329, 19.008], [8.042, 7.817, 20.276], [9.853, 0.422, 24.444], [4.597, 2.821, 22.434], [6.322, 5.212, 18.887], [1.105, 5.348, 22.631], [2.854, 0.422, 24.444], [2.834, 3.816, 20.732], [6.351, 2.864, 24.389], [9.746, 6.737, 20.509], [4.615, 7.792, 20.268], [2.856, 5.671, 24.445], [4.604, 1.57, 24.019], [9.851, 2.864, 24.39], [4.604, 5.348, 22.63], [6.351, 8.114, 24.392], [9.854, 4.235, 22.918], [6.016, 0.482, 17.154], [8.104, 1.571, 24.017], [4.603, 10.597, 22.63], [9.836, 4.025, 20.743], [2.46, 5.404, 16.95], [6.353, 9.485, 22.919], [4.738, 2.709, 20.362], [8.099, 2.824, 22.433], [4.543, 3.862, 18.763], [9.732, 10.445, 19.096], [9.855, 5.673, 24.444], [9.843, 9.231, 20.796], [8.104, 5.35, 22.628], [4.672, 9.092, 18.716], [3.667, 9.51, 12.628], [6.75, 9.763, 13.811], [0.982, 1.027, 15.121], [8.889, 10.576, 15.494], [1.285, 8.618, 13.688], [5.731, 1.059, 12.968], [6.231, 7.357, 15.452], [8.466, 9.599, 14.037], [10.435, 0.845, 17.39], [4.412, 0.955, 19.549], [1.702, 2.299, 16.785], [3.382, 0.673, 16.984], [4.515, 5.95, 15.845], [3.159, 9.514, 10.55], [1.879, 1.406, 19.227], [5.516, 8.444, 14.261], [3.71, 7.44, 14.207], [6.374, 4.001, 20.697], [7.493, 1.939, 16.177], [8.006, 6.145, 15.982]]}, "notes_on_the_results": {"known_limit": "Where our DFT code holds a lanthanide's 4f shell in the core, it uses pslibrary's PAW files with an added f projector. That projector was set by agreement with VASP, so a repeat in VASP isn't wholly independent. "}, "run_times": ["melt and quench of 2 cells with the learned potential PET-MAD, 64 runs (164 atoms): 2,030 to 4,439 s each on 4 vCPUs (AMD EPYC, Intel Xeon).", "r²SCAN relaxation in our DFT code, 128 runs (164 atoms): 111 to 1,265 s each on 16 vCPUs (AMD EPYC, Intel Xeon).", "HSE06 single point in our DFT code, 4 runs (164 atoms): 467 to 897 s each on 16 vCPUs (AMD EPYC, Intel Xeon)."]}